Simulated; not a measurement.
{"formula": "SrCr(PO4)2", "space_group": "P-1", "property": "electric field gradients and quadrupole couplings", "method": {"name": "r²SCAN+U (U = 1 eV on Cr)", "program": "dft", "known_error": "In our tests on 74 crystals, none a known magnet or with a U, 83 quadrupole couplings lay typically 10% from the measured ones, but small ones can be far off, and in four salts with nearly degenerate d orbitals Fe's Mössbauer splittings were mostly 1.6 to 3 times too large."}, "notes": ["The gradients are for atoms at rest. Vzz is the tensor's principal value of largest size. A coupling is the size of eQVzz/h, for the isotope's tabulated quadrupole moment Q (Stone, IAEA, INDC(NDS)-0833, 2021). A site's number counts its element's sites in the structure's order.", "The gradients are those of the magnetic state, whose order, uneven filling of the orbitals or slight distortion can give a site a gradient or an asymmetry that the structure's symmetry forbids. Where it makes a site's atoms differ, the largest is given. An NQR line leaves out the hyperfine field of that order, which would split it.", "The remaining notes are on the crystal's structure and ground state.", "r²SCAN+U can choose the wrong magnetic order, or give one to a crystal that really has none."], "caution": "Some of these results are doubtful; see the notes after them.", "structure": {"cell": {"a": 5.379, "b": 6.861, "c": 9.007, "alpha": 107.97, "beta": 99.97, "gamma": 99.24}, "sites": [["Sr", "2i", 0.2836, 0.2519, 0.0391], ["Cr", "2i", 0.3554, 0.6526, 0.4291], ["P", "2i", 0.1337, 0.4576, 0.6927], ["P", "2i", 0.3885, 0.9603, 0.2425], ["O", "2i", 0.0424, 0.7559, 0.4233], ["O", "2i", 0.084, 0.4115, 0.3085], ["O", "2i", 0.127, 0.9376, 0.1392], ["O", "2i", 0.2518, 0.4845, 0.8638], ["O", "2i", 0.4141, 0.7441, 0.2668], ["O", "2i", 0.358, 0.5235, 0.6138], ["O", "2i", 0.398, -0.0274, 0.8316], ["O", "2i", 0.4215, 0.1249, 0.4124]], "relaxed_in": "r²SCAN+U (U = 1 eV on Cr)", "starting_structure": "a calculated one from the Materials Project"}, "values": {"sites": {"Sr": {"Vzz_1e21_V_per_m2": -4.19, "asymmetry": 0.8, "isotope": "87Sr", "quadrupole_coupling_size_MHz": 30.9, "highest_NQR_line_MHz": 4.87}, "Cr": {"Vzz_1e21_V_per_m2": 6.9, "asymmetry": 0.4, "isotope": "53Cr", "quadrupole_coupling_size_MHz": 25.0, "highest_NQR_line_MHz": 12.8}, "P1": {"Vzz_1e21_V_per_m2": -4.47, "asymmetry": 0.35}, "P2": {"Vzz_1e21_V_per_m2": -4.04, "asymmetry": 0.99}, "O1": {"Vzz_1e21_V_per_m2": 8.04, "asymmetry": 0.98, "isotope": "17O", "quadrupole_coupling_size_MHz": 4.98, "highest_NQR_line_MHz": 1.32}, "O2": {"Vzz_1e21_V_per_m2": 6.56, "asymmetry": 0.72, "Vzz_axis": "at 29° to its shortest bond (to P)", "isotope": "17O", "quadrupole_coupling_size_MHz": 4.06, "highest_NQR_line_MHz": 1.12}, "O3": {"Vzz_1e21_V_per_m2": 7.53, "asymmetry": 0.38, "Vzz_axis": "towards a neighbouring P", "isotope": "17O", "quadrupole_coupling_size_MHz": 4.66, "highest_NQR_line_MHz": 1.36}, "O4": {"Vzz_1e21_V_per_m2": 8.24, "asymmetry": 0.23, "Vzz_axis": "towards a neighbouring P", "isotope": "17O", "quadrupole_coupling_size_MHz": 5.1, "highest_NQR_line_MHz": 1.51}, "O5": {"Vzz_1e21_V_per_m2": 9.02, "asymmetry": 0.48, "Vzz_axis": "at 18° to its shortest bond (to P)", "isotope": "17O", "quadrupole_coupling_size_MHz": 5.58, "highest_NQR_line_MHz": 1.61}, "O6": {"Vzz_1e21_V_per_m2": 9.38, "asymmetry": 0.95, "Vzz_axis": "towards a neighbouring P", "isotope": "17O", "quadrupole_coupling_size_MHz": 5.81, "highest_NQR_line_MHz": 1.55}, "O7": {"Vzz_1e21_V_per_m2": 7.04, "asymmetry": 0.56, "Vzz_axis": "towards a neighbouring P", "isotope": "17O", "quadrupole_coupling_size_MHz": 4.36, "highest_NQR_line_MHz": 1.24}, "O8": {"Vzz_1e21_V_per_m2": 9.19, "asymmetry": 0.69, "Vzz_axis": "at 17° to its shortest bond (to P)", "isotope": "17O", "quadrupole_coupling_size_MHz": 5.69, "highest_NQR_line_MHz": 1.58}}}, "ground_state": {"method": "r²SCAN+U", "program": "dft", "energy_above_hull_meV_per_atom": 113, "magnetic_order": "ferromagnetic", "kind_of_order_is_decided_in_this_method": false}, "notes_on_the_results": {"notes": ["By Löwdin's projections, O5's p orbital along the axis of Vzz holds 1.52 electrons, and the two across it 1.72 each on average; O6's p orbital along the axis of Vzz holds 1.55 electrons, and the two across it 1.77 each on average; O8's p orbital along the axis of Vzz holds 1.53 electrons, and the two across it 1.72 each on average. These counts move charge from anions to cations, so they compare only between sites with like neighbours, and to about 0.03 electron. In our tests such counts followed large changes of a gradient, but not always those of about 10%.", "Where the asymmetry is near 1, Vzz's sign and axis say little.", "The remaining notes are on the crystal's structure and ground state.", "The crystal's relaxation moved far from the starting structure.", "Another structure of this formula, one from OQMD in space group C2/m, lies 103 meV per atom below the crystal.", "The magnetic order is undecided, since the lowest states are too close to rank with confidence.", "The gap depends on the order: in r²SCAN+U and on the same k-points, another state, with opposed spins and no net moment, has a gap that is 0.05 eV wider.", "The electrons with a U may settle in several states, and this is the lowest that a search found in this cell.", "In our tests on oxides of tetravalent or pentavalent Cr, so narrow a gap in r²SCAN with a U was typically a quarter of HSE06's. So it may be several times too narrow, though the only one that we could set against measurement was too wide."]}, "run_times": {"this_property": ["r²SCAN+U single point with electric field gradients (24 atoms, 144 k-points, spin-polarised): 38 s on 16 vCPUs (AMD EPYC).", "r²SCAN+U single point (24 atoms, 144 k-points, spin-polarised): 45 s on 16 vCPUs (AMD EPYC).", "Together these used 22 vCPU-minutes."]}}